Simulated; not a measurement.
{"formula": "Pd8Cu2Bi", "space_group": "C2/m", "property": "plasma frequency and Fermi velocity", "method": {"name": "r²SCAN", "program": "The DFT code and BoltzTraP2 26.3.1", "known_error": "In our tests on 28 metals, its plasma frequencies missed the measured ones by 13% in the median and were mostly too high, most of all in the magnets Fe and FeSn, at 1.7 and 2.6 times the measured."}, "notes": ["BoltzTraP2 interpolated the bands from 7352 irreducible k-points. The sums over the Fermi surface are at 300 K, without spin–orbit coupling. The plasma frequency is Drude's, unscreened. All electrons are taken to have one mean free path λ, which isn't calculated. Correlations that make electrons heavier are left out."], "structure": {"cell": {"a": 13.946, "b": 4.028, "c": 6.159, "beta": 105.71}, "sites": [["Pd", "4i", 0.0994, 0, 0.468], ["Pd", "4i", 0.1842, 0, 0.9201], ["Pd", "4i", 0.3521, 0, 0.7915], ["Pd", "4i", 0.4519, 0, 0.2749], ["Cu", "4i", 0.2736, 0, 0.3596], ["Bi", "2a", 0, 0, 0]], "relaxed_in": "r²SCAN", "starting_structure": "a calculated one from the Alexandria database"}, "values": {"plasma_frequency_eV": 3.68, "rms_fermi_velocity_1e5_m_per_s": 3.65, "resistivity_times_mean_free_path_1e-16_ohm_m2": 16.0, "lowest_plasma_frequency_eV": 3.3, "highest_plasma_frequency_eV": 3.91, "resistivity_times_mean_free_path_along_best_axis_1e-16_ohm_m2": 15.0, "resistivity_times_mean_free_path_along_worst_axis_1e-16_ohm_m2": 17.3}, "ground_state": {"method": "r²SCAN", "program": "dft", "energy_above_hull_meV_per_atom": 22, "magnetic_order": "none"}, "notes_on_the_results": {"notes": ["The plasma frequency is 3.91 eV at 23° from [101], 3.80 at 21° from [10−1] and 3.30 along b, with a root mean square of 3.68. On their own k-mesh, these sums have 0.59 states per eV and atom at the Fermi level.", "The resistivity times λ is 15.0 × 10⁻¹⁶ Ω m² at 24° from [101], 15.8 at 20° from [10−1] and 17.3 along b, with a harmonic mean of 16.0."]}, "run_times": {"this_property": ["r²SCAN single point with band energies, 21 runs (11 atoms, 315 k-points): from 15 s (bands at 128 k-points) to 33 s (bands at 817 k-points) on 16 vCPUs (AMD EPYC), summing to 9.3 min.", "BoltzTraP2, band interpolation and Boltzmann transport, 4 runs (11 atoms, 8 bands): from 5 s (128 irreducible k-points) to 42 s (2,691 irreducible k-points) on 4 vCPUs (AMD EPYC), summing to 64 s.", "BoltzTraP2, band interpolation and Boltzmann transport (11 atoms, 8 bands, 7,352 irreducible k-points): 2.5 min on 32 vCPUs (AMD EPYC).", "Together these used 3.9 vCPU-hours."]}}